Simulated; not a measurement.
{"formula": "PtTe4Cl", "space_group": "C2/m", "property": "Bader charges", "method": {"name": "r²SCAN+rVV10, with Bader's analysis of the density", "program": "our DFT code", "known_error": "In our tests on over 100 crystals, our DFT code's and VASP's mean charges of an element differed by 0.01 e in the median, and by about 0.3 e at most, in perchlorates, where our DFT code's match a calculation with all the electrons."}, "notes": ["Sites are numbered by element in the order of the structure's list, and are given only where an element's atoms differ by 0.05 e or more.", "A Bader charge is not an oxidation state: in a salt it's usually smaller, and in an alloy it also counts how the atoms share the space.", "Our own script averages the atoms' charges, and gives any maximum of the density on a bond between two like atoms of a non-metal or metalloid to those atoms.", "The values leave out spin–orbit coupling.", "The remaining notes are on the crystal's structure and ground state.", "The ground state's two gaps alone don't show whether spin–orbit coupling has inverted the bands.", "Without spin–orbit coupling, a narrow gap in r²SCAN+rVV10 of a compound of Sb, Te, Hg or Tl can be too wide as well as too narrow.", "With spin–orbit coupling a gap in r²SCAN+rVV10 is usually too narrow, unless the bands are inverted, so it needn't be nearer the real one than the gap without."], "values": {"mean_charges_e": {"Pt": -0.39, "Te": 0.25, "Cl": -0.61}, "charges_of_unlike_sites_e": {"Te1": 0.51, "Te2": 0.07, "Te3": 0.21}, "mean_basin_volumes_Å3": {"Pt": 21.1, "Te": 30.6, "Cl": 29.3}}, "structure": {"cell": {"a": 16.785, "b": 8.328, "c": 4.95, "beta": 91.18}, "sites": [["Pt", "4i", 0.0698, 0, 0.3278], ["Te", "4g", 0, 0.2123, 0], ["Te", "4i", 0.203, 0, 0.0083], ["Te", "8j", 0.1427, 0.2282, 0.6359], ["Cl", "4i", 0.4078, 0, 0.6992]], "relaxed_in": "r²SCAN+rVV10", "starting_structure": "a calculated one from the Alexandria database"}, "ground_state": {"method": "r²SCAN+rVV10", "program": "our DFT code", "energy_above_hull_meV_per_atom": 74, "magnetic_order": "none"}, "run_times": {"this_property": ["Our DFT code, r²SCAN+rVV10 single point with Bader charges (12 atoms, 120 k-points): 25 s on 16 vCPUs (Intel Xeon)."]}}